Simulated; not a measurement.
{"formula": "NaAgMnBr4", "space_group": "Imma", "property": "magnetic ordering temperature, exchange couplings and magnons", "method": {"name": "r²SCAN+U+rVV10 (U = 1.7 eV on Mn) fit to collinear orders' energies, with a classical Monte Carlo", "program": "The DFT code and UppASD 6.0.2", "known_error": "On oxides and fluorides with a U it was mostly too low, and came within a quarter of the measured ordering temperature for 7 of 9 in our first test but only 1 of 11 in a second, where it gave 0.1 to 2 times the measured one, and it was far too high for a ferromagnetic iodide."}, "notes": ["The couplings are from the energies of collinear orders, with the relaxed crystal held. 13 runs were made, in cells of up to 28 atoms. The k-meshes have 15 to 27 points.", "The Curie–Weiss temperature is much rougher than an ordering temperature, and can have the wrong sign where couplings compete.", "A coupling's neighbours are the number of such pairs that an atom of its first site has, on average.", "With the same couplings, quantum spins S would have mean-field and Curie–Weiss temperatures (S + 1)/S times as large as these classical ones.", "With a U the couplings and magnons may still be too strong. Classical spins order too low, which can hide that in the temperature.", "The remaining notes are on the crystal's structure and ground state.", "In our tests on five chlorides and bromides, the gap in r²SCAN with a U was up to 1.5 eV too narrow.", "r²SCAN+U+rVV10 can choose the wrong magnetic order, or give one to a crystal that really has none."], "caution": "Some of these results are doubtful; see the notes after them.", "values": {"neel_temperature_K": 1.3, "mean_field_temperature_K": 3.3, "curie_weiss_temperature_K": -10, "model_keeps_the_order": true, "magnon_bandwidth_meV": 0.6, "mean_spins_with_what_they_induce_μB": {"Mn": 5.0}, "chief_couplings": [{"pair": "Mn–Mn", "distance_Å": 4.99, "neighbours": 2, "spins": "opposed", "J_meV": -0.38}, {"pair": "Mn–Mn", "distance_Å": 5.03, "neighbours": 2, "spins": "parallel", "J_meV": -0.22}, {"pair": "Mn–Mn", "distance_Å": 8.19, "neighbours": 2, "spins": "parallel", "J_meV": -0.16}, {"pair": "Mn–Mn", "distance_Å": 8.19, "neighbours": 8, "spins": "opposed", "J_meV": -0.12}, {"pair": "Mn–Mn", "distance_Å": 8.19, "neighbours": 2, "spins": "parallel", "J_meV": -0.06}]}, "structure": {"cell": {"a": 8.194, "b": 8.202, "c": 11.54}, "sites": [["Na", "4c", 0.25, 0.25, 0.25], ["Ag", "4a", 0, 0, 0], ["Mn", "4e", 0, 0.25, 0.6263], ["Br", "8h", 0, -0.0007, 0.7529], ["Br", "8i", 0.2457, 0.25, 0.9979]], "relaxed_in": "r²SCAN+U+rVV10 (U = 1.7 eV on Mn)", "starting_structure": "a calculated one from the Alexandria database"}, "ground_state": {"method": "r²SCAN+U+rVV10", "program": "dft", "energy_above_hull_meV_per_atom": 49, "magnetic_order": "antiferromagnetic"}, "notes_on_the_results": {"notes": ["They are fitted to E = −Σ J e·e over pairs of unit vectors, so a positive J favours parallel spins. There are 5 couplings, out to 8.2 Å, which take in those of longer bonds. The fit misses the energies by 0.05 meV per spin, where those energies span 1.8 meV per spin. So large a misfit could hide weak couplings that matter, so the results are rough.", "All of one atom's couplings add up to: Mn +0.85 meV. In such a sum each counts as positive where it favours this order. In the model, parallel spins lie 1.7 meV per spin above this order, with the structure held.", "This order isn't quite stable in the model, but cooling it in UppASD finds nothing that is lower by a thousandth of its energy.", "In one direction its order has next to no stiffness, since its layers or chains are hardly coupled or since couplings cancel, and a lone layer or chain of such spins never quite orders. So the Monte Carlo's figure is only an estimate: the temperature at which the order spreads across the finite sample that was simulated, or across one of its layers. Whether and where the real crystal orders would depend on its anisotropy and on quantum fluctuations, which are left out. Couplings that oppose this order cancel 51% of those that favour it. The Monte Carlo's figure is sensitive to errors in that share.", "The magnons are from linear spin-wave theory without anisotropy, and long waves travel at 0.21 km/s in the fastest direction. The long waves' speed in the slowest direction couldn't be settled. But the long waves depend too much on distant couplings for that to be given as a value."]}, "run_times": {"this_property": ["r²SCAN+U+rVV10 single point, 11 runs (28 atoms, spin-polarised): from 11 s (15 k-points) to 32 s (18 k-points) on 16 vCPUs (Intel Xeon), summing to 3.5 min.", "r²SCAN+U+rVV10 single point, 2 runs (14 atoms, 3×3×3 k-mesh, spin-polarised): 26 to 27 s each on 4 vCPUs (Intel Xeon).", "UppASD, classical Heisenberg Monte Carlo temperature scan with the model's ground state and spin waves (4 spins and 32 couplings per cell, supercells of some thousands of spins): 28 s on 16 vCPUs (AMD EPYC).", "Together these used 67 vCPU-minutes."]}}